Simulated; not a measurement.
{"formula": "Cu5Zn", "space_group": "P-62m", "property": "electric field gradients and quadrupole couplings", "method": {"name": "r²SCAN", "program": "dft", "known_error": "In our tests on 74 crystals, 83 quadrupole couplings of various elements lay typically 10% from the measured ones, and within 25% four times in five, though small ones can be far off."}, "notes": ["The gradients are for atoms at rest. Vzz is the tensor's principal value of largest size. A coupling is the size of eQVzz/h, for the isotope's tabulated quadrupole moment Q (Stone, IAEA, INDC(NDS)-0833, 2021). A site's number counts its element's sites in the structure's order."], "caution": "Some of these results are doubtful; see the notes after them.", "structure": {"cell": {"a": 4.417, "c": 4.169}, "sites": [["Cu", "2c", "1/3", "2/3", 0], ["Cu", "3g", 0.3365, 0, 0.5], ["Zn", "1a", 0, 0, 0]], "relaxed_in": "r²SCAN", "starting_structure": "a calculated one from the Alexandria database"}, "values": {"sites": {"Cu1": {"Vzz_1e21_V_per_m2": -0.78, "asymmetry": 0.0, "Vzz_axis": "along c", "isotope": "63Cu", "quadrupole_coupling_size_MHz": 4.17, "highest_NQR_line_MHz": 2.09}, "Cu2": {"Vzz_1e21_V_per_m2": -0.52, "asymmetry": 0.73, "Vzz_axis": "at right angles to c (towards a neighbouring Cu)", "isotope": "63Cu", "quadrupole_coupling_size_MHz": 2.77, "highest_NQR_line_MHz": 1.5}, "Zn": {"Vzz_1e21_V_per_m2": 0.36, "asymmetry": 0.0, "isotope": "67Zn", "quadrupole_coupling_size_MHz": 1.05, "highest_NQR_line_MHz": 0.316}}}, "ground_state": {"method": "r²SCAN", "program": "dft", "energy_above_hull_meV_per_atom": 3, "magnetic_order": "none"}, "notes_on_the_results": {"notes": ["At Cu2, a coarser mesh of k-points changes the gradient by 11%.", "By Löwdin's projections, Cu1's d orbitals hold 9.81 electrons, and dxy + dx²−y² − (dxz + dyz)/2 − dz² is 0.00, with z along the axis of Vzz; Cu2's d orbitals hold 9.81 electrons, and dxy + dx²−y² − (dxz + dyz)/2 − dz² is 0.00, with z along the axis of Vzz. These counts move charge from anions to cations, so they compare only between sites with like neighbours, and to about 0.03 electron. A positive imbalance makes Vzz more positive, but uneven p orbitals, which aren't counted, often outweigh it.", "At Zn, a coarser mesh of k-points may change the gradient by up to a quarter, or by 0.04 × 10²¹ V/m² where it is small."]}, "run_times": {"this_property": ["r²SCAN single point with electric field gradients, 2 runs (6 atoms): 46 s (15×15×15 k-mesh) and 1.8 min (7,220 k-points) on 4 vCPUs (Intel Xeon).", "r²SCAN single point (6 atoms, 1,452 k-points): 41 s on 4 vCPUs (Intel Xeon).", "Together these used 13 vCPU-minutes."]}}